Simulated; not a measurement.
{"formula": "Li2PtH6", "space_group": "Fm-3m", "property": "band gap under pressure", "method": {"name": "r²SCAN, from cells of slightly less and more volume with the shape and atoms relaxed, at 0 K", "program": "dft", "known_error": "In our tests of r²SCAN on nine mostly stiff crystals without moments, the gap's dE/d ln V was on average 1.0 eV from the measured one and its dE/dP 7 meV per GPa, though a soft crystal's error per GPa can be many times that."}, "notes": ["The slopes leave out spin–orbit coupling, which can change them.", "The remaining notes are on the crystal's structure and ground state.", "The gap in r²SCAN is typically 20 to 30% too narrow, by our tests."], "caution": "Some of these results are doubtful; see the notes after them.", "structure": {"cell": {"a": 6.692}, "sites": [["Li", "8c", 0.25, 0.25, 0.25], ["Pt", "4a", 0, 0, 0], ["H", "24e", 0.2436, 0, 0]], "relaxed_in": "r²SCAN", "starting_structure": "a calculated one from the Materials Project"}, "values": {"gap_slope_with_pressure_meV_per_GPa": -84.1, "gap_slope_with_log_volume_eV": 2.79, "least_direct_gap_slope_with_log_volume_eV": -0.02, "hydrostatic_bulk_modulus_GPa": 33.2}, "ground_state": {"method": "r²SCAN", "program": "dft", "energy_above_hull_meV_per_atom": 0, "band_gap_eV": 3.34, "band_gap_with_spin_orbit_eV": 3.28, "magnetic_order": "none"}, "notes_on_the_results": {"notes": ["With 2% less and more volume (steps of 0.02 in ln V), and the shape and atoms relaxed, the pressure changes by +0.69 and −0.64 GPa, which is a bulk modulus of 33.2 GPa.", "The r²SCAN gap changes by −57 meV when squeezed and by +55 meV when stretched, so dE/d ln V is 2.79 eV and dE/dP is −84.1 meV per GPa.", "The least direct gap changes by 0 meV when squeezed and by 0 meV when stretched, so its dE/d ln V is −0.02 eV and its dE/dP is 0.6 meV per GPa.", "A slope of under 1 eV in the volume is within the method's error, so even its sign is unsure."]}, "run_times": {"this_property": ["r²SCAN relaxation in a fixed cell, 3 runs (9 atoms, 8×8×8 k-mesh): from 5 s (1 step) to 7 s (3 steps) on 4 vCPUs (AMD EPYC), summing to 18 s.", "r²SCAN single point with band energies, 3 runs (9 atoms, 5×5×5 k-mesh, bands at 23 k-points): 5 s each on 4 vCPUs (AMD EPYC), summing to 15 s.", "Together these used 2.2 vCPU-minutes."]}}